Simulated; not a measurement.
{"material": "amorphous SiO₂/largely crystalline HfO₂ with an oxide layer of 50% B and 50% La", "family": "dipole layers between amorphous silica and largely crystalline hafnia", "design": {"dopant": "B", "codopant": "La", "share": 50}, "added_cations_1e14_per_cm2": {"B": 3.63, "La": 3.63}, "method": "Learned potentials made this structure. NEP89 quenched the two films, and PET-MAD relaxed them, and then, with every mass set to 25 u, melted the middle of the stack at 5000 K, held it at 3200 K for 4.5 ps, cooled it to 1400 K in 9 ps and then to 100 K, and relaxed it. r²SCAN at 500 eV (PAW, Γ point, dipole correction) then relaxed it for up to 12 steps, towards 0.12 eV/Å. Atoms tagged 0 stayed where the potentials put them, and those tagged 2 moved as one body. The undoped stacks' and crystalline oxides' values were calculated beforehand in the DFT code, with the same PAW files. A threshold shift is the vacuum step of a blank, which is the same stack with a layer of HfO₂, less this stack's.", "check_against_measurements": "This method missed its check: for six elements, differences between mean shifts were 0.32 V off, where 0.25 was allowed and predicting no change gives 0.44. That supports a large change's direction, and not its size. The other quantities are unchecked.", "limits": "There is no silicon channel, gate metal or fixed charge, and the layer was put at the interface by hand. The potentials have no explicit long-range electrostatics. PET-MAD's energies favour large dipoles more than r²SCAN's do, so it probably exaggerates differences between layers. The slab's free faces can set its gap. The melt's height is fixed by an assumed volume for each oxide, which the added thickness mostly repeats.", "note": "This is one small glass. Its step scatters from glass to glass by 0.6 to 1.2 V, depending on the layer, so only the mean of many is a prediction. A state's shares are as the DFT code divides it among the atoms, and another division would give other shares.", "zero_of_the_shifts": "The blank only adds HfO₂ to HfO₂, which should shift nothing, yet its vacuum step lies 0.26 ± 0.05 V from that of the stack with no layer, for an unknown cause. So the zero of these shifts is unsure by about that much, and those from the blank were mostly more negative than the measured ones.", "threshold_shift_of_all_cells_V": {"mean": -0.439, "standard_error": 0.071, "cells": 127, "mean_from_the_stack_with_no_layer": -0.179}, "r2SCAN": {"vacuum_step_hafnia_less_silica_eV": -0.693, "slab_gap_eV": 4.587, "highest_filled_state_shares": {"Si": 0.0, "O": 0.95, "Hf": 0.05, "B": 0.0, "La": 0.0}, "lowest_empty_state_shares": {"Si": 0.0, "O": 0.4, "Hf": 0.6, "B": 0.0, "La": 0.0}, "threshold_shift_V": -0.159, "largest_force_left_eV_per_angstrom": 0.363, "dopants": {"B": {"effective_coordination_number": 2.71, "oxygen_bond_angstrom": 1.342, "share_of_its_oxygens_on_Si": 0.09, "share_of_its_oxygens_on_Hf": 0.73}, "La": {"effective_coordination_number": 5.97, "oxygen_bond_angstrom": 2.472, "share_of_its_oxygens_on_Si": 0.24, "share_of_its_oxygens_on_Hf": 0.81}}, "Si_O_Si_bridges": 45, "oxygens_on_one_Si": 6, "O_O_bonds": 0}, "structure_from_the_learned_potentials": {"cell_angstrom": [10.5, 10.5, 29.0], "elements": "Si O Si O O O O O O Si O O O O Si Si O Si O Si O O O O Si O Si Si O O Si O O Si Si Si O O O Si O Si O O O Si Si Si Si O O O O O O O O O O O Si Si O O Si O O Si O O O O O O O Hf Hf O O Hf O O O Hf O O Hf O Hf O O Hf O Hf O O Hf Hf O O Hf O O Hf O O O O Hf Hf Hf O O O O O Hf O Hf O O O O O O O O Hf Hf O O O Hf Hf Hf O O O O O O Hf Hf O O O O B O La O B O O La B B O La O O La O O", "tags": "00010100001101010001111001111001111101100101001000011001000111011110001111212111112121212121211111221211212122221112212222211211122122121222122211111111111111111111", "positions_angstrom": [[9.522, 5.212, 6.344], [1.116, 10.161, 7.555], [8.882, 2.516, 6.338], [4.871, 0.116, 11.015], [2.77, 6.05, 5.512], [8.321, 3.027, 12.334], [8.828, 3.955, 5.561], [6.67, 3.954, 8.91], [2.35, 8.626, 5.63], [1.227, 9.735, 5.965], [9.7, 6.798, 10.262], [9.785, 5.214, 12.397], [7.623, 1.512, 6.071], [2.716, 9.512, 11.68], [9.323, 7.994, 6.284], [3.39, 4.399, 9.084], [2.025, 3.406, 5.25], [4.542, 7.228, 8.795], [2.175, 1.933, 7.3], [3.298, 0.331, 10.82], [8.236, 0.855, 10.813], [0.801, 1.728, 9.528], [2.641, 1.694, 11.414], [5.944, 7.46, 7.976], [6.15, 8.318, 6.596], [4.062, 10.08, 13.974], [9.932, 6.729, 11.896], [10.193, 8.033, 9.34], [2.921, 0.266, 9.264], [8.635, 5.38, 7.712], [1.447, 2.0, 5.843], [6.892, 9.23, 10.202], [6.192, 2.366, 10.903], [5.137, 8.879, 13.979], [9.487, 3.854, 11.611], [1.519, 2.66, 10.683], [1.71, 0.561, 5.122], [4.268, 3.072, 9.334], [4.505, 8.22, 10.042], [3.375, 7.465, 6.08], [9.518, 6.581, 5.502], [7.378, 1.81, 11.854], [7.717, 8.217, 6.176], [4.239, 5.743, 9.418], [3.365, 7.484, 7.706], [2.111, 4.739, 6.226], [1.275, 8.719, 11.422], [8.258, 4.146, 8.687], [6.875, 0.624, 7.237], [3.033, 4.495, 7.521], [9.944, 7.774, 7.79], [7.031, 0.987, 13.2], [0.356, 3.0, 11.713], [5.924, 9.937, 6.689], [8.842, 2.826, 7.936], [9.45, 9.347, 9.887], [4.935, 7.755, 5.625], [0.576, 4.932, 6.724], [10.242, 9.147, 5.596], [1.204, 8.443, 9.821], [8.112, 10.167, 9.709], [5.807, 2.675, 9.365], [5.98, 1.523, 8.229], [8.89, 7.631, 12.686], [5.484, 9.101, 10.969], [9.027, 4.168, 10.096], [0.986, 7.264, 12.091], [1.67, 0.915, 8.453], [10.326, 1.927, 5.966], [8.086, 10.448, 8.082], [2.106, 4.043, 10.037], [0.446, 9.793, 12.32], [9.383, 4.142, 16.612], [8.398, 3.799, 19.4], [1.418, 4.763, 23.873], [3.258, 1.43, 16.175], [8.423, 6.208, 22.343], [4.668, 4.348, 13.459], [9.802, 9.454, 19.508], [1.197, 10.4, 18.605], [0.96, 3.788, 19.023], [1.747, 10.424, 16.549], [6.666, 2.372, 21.867], [10.12, 2.538, 19.748], [1.412, 2.319, 23.811], [6.661, 6.502, 18.041], [3.167, 3.615, 23.45], [1.265, 1.216, 20.208], [6.668, 3.622, 23.454], [10.162, 1.35, 18.149], [4.921, 10.014, 23.87], [5.155, 10.488, 18.535], [10.165, 7.615, 21.852], [3.161, 7.186, 19.671], [6.822, 1.333, 18.102], [4.579, 8.615, 19.085], [8.565, 0.017, 18.17], [2.013, 10.084, 13.811], [6.671, 10.342, 22.057], [8.424, 10.02, 23.868], [6.714, 2.539, 19.703], [3.171, 5.086, 22.058], [7.133, 4.436, 16.642], [6.475, 7.595, 19.683], [10.168, 10.341, 22.046], [5.336, 3.721, 18.91], [3.166, 2.365, 21.862], [8.386, 6.649, 20.069], [4.921, 0.956, 22.348], [10.171, 8.869, 23.436], [1.419, 0.953, 22.335], [10.16, 2.369, 21.856], [5.114, 1.191, 20.179], [1.722, 8.547, 19.101], [5.001, 0.359, 16.533], [8.419, 2.327, 23.819], [4.921, 6.204, 22.346], [3.029, 3.258, 16.925], [3.172, 8.867, 23.44], [6.681, 7.62, 21.861], [3.175, 7.613, 21.857], [3.173, 10.338, 22.049], [4.915, 4.766, 23.878], [4.937, 2.387, 15.013], [4.531, 7.564, 14.762], [1.421, 7.572, 23.805], [2.229, 8.225, 14.59], [10.319, 7.566, 19.687], [8.336, 5.354, 18.117], [8.431, 7.576, 23.818], [6.67, 5.093, 22.064], [6.509, 9.386, 14.654], [8.419, 0.96, 22.341], [1.42, 6.2, 22.339], [6.648, 0.924, 15.349], [4.914, 2.322, 23.823], [8.414, 1.254, 20.183], [4.926, 7.573, 23.816], [8.42, 4.77, 23.875], [10.17, 5.087, 22.054], [4.958, 6.375, 20.302], [6.676, 8.87, 23.446], [10.166, 3.616, 23.446], [1.422, 10.014, 23.86], [3.175, 0.813, 18.332], [1.372, 6.361, 20.306], [3.149, 5.718, 18.352], [4.78, 3.334, 14.134], [0.167, 9.982, 14.845], [8.738, 9.586, 13.586], [5.582, 8.474, 12.437], [3.153, 7.312, 14.995], [7.885, 2.542, 15.427], [10.281, 9.462, 17.176], [3.16, 3.044, 19.498], [0.496, 9.935, 16.142], [8.163, 3.634, 16.138], [6.984, 9.376, 18.9], [1.214, 4.962, 16.969], [8.124, 10.484, 16.207], [10.027, 6.45, 18.0], [4.867, 5.149, 16.861], [2.864, 6.171, 15.684], [2.232, 1.417, 14.505]]}, "structure_after_r2SCAN": {"cell_angstrom": [10.5, 10.5, 29.0], "elements": "Si O Si O O O O O O Si O O O O Si Si O Si O Si O O O O Si O Si Si O O Si O O Si Si Si O O O Si O Si O O O Si Si Si Si O O O O O O O O O O O Si Si O O Si O O Si O O O O O O O Hf Hf O O Hf O O O Hf O O Hf O Hf O O Hf O Hf O O Hf Hf O O Hf O O Hf O O O O Hf Hf Hf O O O O O Hf O Hf O O O O O O O O Hf Hf O O O Hf Hf Hf O O O O O O Hf Hf O O O O B O La O B O O La B B O La O O La O O", "tags": "00010100001101010001111001111001111101100101001000011001000111011110001111212111112121212121211111221211212122221112212222211211122122121222122211111111111111111111", "positions_angstrom": [[9.522, 5.212, 6.344], [1.116, 10.161, 7.555], [8.882, 2.516, 6.338], [4.898, 0.164, 10.898], [2.77, 6.05, 5.512], [8.292, 3.181, 12.255], [8.828, 3.955, 5.561], [6.67, 3.954, 8.91], [2.35, 8.626, 5.63], [1.227, 9.735, 5.965], [9.623, 6.942, 10.331], [9.803, 5.32, 12.396], [7.623, 1.512, 6.071], [2.736, 9.54, 11.636], [9.323, 7.994, 6.284], [3.387, 4.398, 9.081], [2.025, 3.406, 5.25], [4.542, 7.228, 8.795], [2.175, 1.933, 7.3], [3.317, 0.329, 10.787], [8.241, 1.014, 10.688], [0.796, 1.734, 9.52], [2.59, 1.66, 11.429], [5.944, 7.46, 7.976], [6.15, 8.318, 6.596], [4.026, 10.533, 13.743], [9.874, 6.872, 11.967], [10.196, 8.09, 9.348], [2.937, 0.294, 9.236], [8.635, 5.38, 7.712], [1.447, 2.0, 5.843], [6.98, 9.265, 10.286], [6.144, 2.428, 10.916], [5.04, 9.302, 13.949], [9.505, 3.975, 11.588], [1.489, 2.669, 10.678], [1.71, 0.561, 5.122], [4.259, 3.068, 9.305], [4.589, 8.208, 10.058], [3.375, 7.465, 6.08], [9.518, 6.581, 5.502], [7.413, 1.921, 11.783], [7.717, 8.217, 6.176], [4.228, 5.745, 9.422], [3.365, 7.484, 7.706], [2.111, 4.739, 6.226], [1.256, 8.817, 11.453], [8.258, 4.146, 8.687], [6.875, 0.624, 7.237], [3.033, 4.495, 7.521], [9.944, 7.774, 7.79], [7.128, 1.119, 13.144], [0.342, 3.059, 11.707], [5.924, 9.937, 6.689], [8.842, 2.826, 7.936], [9.528, 9.47, 9.828], [4.935, 7.755, 5.625], [0.576, 4.932, 6.724], [10.242, 9.147, 5.596], [1.212, 8.435, 9.854], [8.151, 10.227, 9.71], [5.798, 2.679, 9.359], [5.98, 1.523, 8.229], [8.84, 7.736, 12.807], [5.524, 9.155, 10.972], [9.089, 4.25, 10.054], [0.922, 7.404, 12.179], [1.67, 0.915, 8.453], [10.326, 1.927, 5.966], [8.086, 10.448, 8.082], [2.111, 4.04, 10.044], [0.429, 9.988, 12.21], [9.198, 4.752, 16.463], [8.312, 4.446, 19.288], [1.317, 5.45, 23.745], [3.194, 2.066, 16.025], [8.322, 6.895, 22.215], [4.85, 5.256, 14.089], [9.724, 10.096, 19.352], [1.108, 11.058, 18.476], [0.875, 4.419, 18.884], [1.638, 11.187, 16.438], [6.565, 3.059, 21.739], [10.028, 3.188, 19.625], [1.31, 3.006, 23.682], [6.592, 7.218, 17.878], [3.066, 4.302, 23.321], [1.168, 1.872, 20.074], [6.567, 4.309, 23.326], [10.052, 1.999, 18.02], [4.82, 10.7, 23.742], [5.062, 11.137, 18.411], [10.064, 8.302, 21.724], [3.051, 7.85, 19.536], [6.733, 1.974, 17.962], [4.485, 9.276, 18.959], [8.477, 0.656, 18.069], [1.966, 10.678, 13.59], [6.57, 11.029, 21.928], [8.323, 10.707, 23.74], [6.622, 3.189, 19.576], [3.07, 5.773, 21.93], [6.947, 5.016, 16.564], [6.38, 8.258, 19.558], [10.066, 11.028, 21.918], [5.271, 4.406, 18.845], [3.065, 3.052, 21.734], [8.278, 7.295, 19.942], [4.82, 1.643, 22.22], [10.07, 9.556, 23.308], [1.318, 1.64, 22.207], [10.059, 3.056, 21.728], [5.024, 1.848, 20.046], [1.623, 9.207, 18.961], [4.914, 0.946, 16.391], [8.318, 3.014, 23.691], [4.82, 6.891, 22.218], [3.018, 3.908, 16.719], [3.071, 9.554, 23.312], [6.58, 8.307, 21.733], [3.074, 8.3, 21.729], [3.072, 11.025, 21.921], [4.814, 5.452, 23.75], [4.906, 2.823, 14.696], [4.323, 8.109, 14.825], [1.319, 8.259, 23.677], [2.06, 8.887, 14.517], [10.215, 8.197, 19.546], [8.205, 5.979, 17.984], [8.33, 8.263, 23.69], [6.569, 5.78, 21.936], [6.387, 9.754, 14.697], [8.318, 1.647, 22.213], [1.319, 6.886, 22.211], [6.574, 1.413, 15.218], [4.813, 3.009, 23.695], [8.326, 1.906, 20.056], [4.825, 8.26, 23.688], [8.319, 5.457, 23.746], [10.069, 5.774, 21.926], [4.855, 7.05, 20.166], [6.575, 9.557, 23.318], [10.065, 4.303, 23.317], [1.321, 10.7, 23.732], [3.111, 1.477, 18.192], [1.265, 7.028, 20.177], [3.011, 6.41, 18.197], [4.917, 4.037, 14.286], [0.111, 10.73, 14.679], [8.683, 9.691, 13.819], [5.547, 8.675, 12.496], [2.914, 7.918, 14.929], [7.69, 3.12, 15.313], [10.222, 10.111, 16.993], [3.107, 3.704, 19.349], [0.425, 10.668, 15.986], [7.964, 4.221, 16.029], [6.889, 10.038, 18.804], [1.057, 5.512, 16.815], [8.033, 11.002, 16.099], [9.904, 7.058, 17.865], [4.75, 6.015, 16.688], [2.55, 6.763, 15.522], [2.233, 1.979, 14.321]]}, "run_times": ["melt and quench of 2 cells with the learned potential PET-MAD, 64 runs (164 atoms): 2,577 to 6,967 s each on 4 vCPUs (AMD EPYC, Intel Xeon).", "r²SCAN relaxation, 128 runs (164 atoms): 108 to 1,309 s each on 16 vCPUs (AMD EPYC, Intel Xeon).", "HSE06 single point, 4 runs (164 atoms): 462 to 639 s each on 16 vCPUs (AMD EPYC)."]}